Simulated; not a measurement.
{"series": "Capture at the levels of Be_Si in 3C-SiC", "what_changes": "the charge", "about": "These values are gathered from the members' own records, and the series may have further members that aren't given here. A pair of members is compared in the methods that have both. The methods disagree on it if two put it in opposite orders, each by more than any stated margin, and it's otherwise too close to tell if one is within that margin. Signs are counted likewise. A percentage is null where the mean size is within the margin. Agreement between methods doesn't show that they're right.", "quantities": [{"quantity": "the level above the valence band, in eV", "methods_and_checks": ["DFT, in supercells of 120 to 224 sites, with the screened hybrid HSE06, r²SCAN with 1/ε∞ of exact exchange (DD-r²SCAN), the middle-range hybrid HISS and plain r²SCAN. Each has its own band edges and its own curves, along the line between the two charges' minima. A small v is a vacancy. HSE06's levels passed their lab check, missing 55 measured ones, mostly in Si, Ge and GaN, by 0.13 eV on average (10% of the gap), while HISS's and r²SCAN's failed it. HSE06's differences within a host missed by 0.14 eV, nearly their own mean size, its only three in oxides were about 0.4 eV too shallow, and no gate oxide or silicon nitride was checked."], "members": [{"member": "(0/-1)", "note": "Its own record has further notes.", "DD-r²SCAN": 0.59, "HISS": 0.66, "r²SCAN": 0.23}, {"member": "(-1/-2)", "HSE06": 1.22, "DD-r²SCAN": 1.41, "HISS": 1.58, "r²SCAN": 0.9}]}, {"quantity": "the mean of the two charges' relaxation energies, in eV", "methods_and_checks": ["DFT, in supercells of 120 to 224 sites, with the screened hybrid HSE06, r²SCAN with 1/ε∞ of exact exchange (DD-r²SCAN), the middle-range hybrid HISS and plain r²SCAN. Each has its own band edges and its own curves, along the line between the two charges' minima. A small v is a vacancy. These missed their lab check: 20 in HSE06, mostly in GaN, were too large by 0.17 eV on average (53% of their mean), as an offset and not a factor, though changes within a host were good to 28%."], "members": [{"member": "(0/-1)", "note": "Its own record has further notes. HSE06's, DD-r²SCAN's and r²SCAN's rest on an extended curve.", "HSE06": 0.41, "DD-r²SCAN": 0.47, "HISS": 0.65, "r²SCAN": 0.26}, {"member": "(-1/-2)", "note": "r²SCAN's rests on an extended curve.", "HSE06": 0.63, "DD-r²SCAN": 0.69, "HISS": 0.82, "r²SCAN": 0.52}], "agreement": {"margin": 0.03, "all methods": {"on_each_member's_sign": {"disagree": 0}, "on_each_pair's_order": {"disagree": 0}}, "DD-r²SCAN against HSE06": {"on_each_member's_sign": {"disagree": 0}, "on_each_pair's_order": {"disagree": 0}, "mean_difference": 0.06, "mean_absolute_difference_as_percent_of_the_mean_size": 11.5, "mean_absolute_difference_in_changes_between_members_as_percent_of_their_mean_size": 0.0}, "HISS against HSE06": {"on_each_member's_sign": {"disagree": 0}, "on_each_pair's_order": {"disagree": 0}, "mean_difference": 0.215, "mean_absolute_difference_as_percent_of_the_mean_size": 41.3, "mean_absolute_difference_in_changes_between_members_as_percent_of_their_mean_size": 22.7}, "r²SCAN against HSE06": {"on_each_member's_sign": {"disagree": 0}, "on_each_pair's_order": {"disagree": 0}, "mean_difference": -0.13, "mean_absolute_difference_as_percent_of_the_mean_size": 25.0, "mean_absolute_difference_in_changes_between_members_as_percent_of_their_mean_size": 18.2}}}, {"quantity": "the classical barrier to capturing an electron, in eV, where the level is in the gap and the curves give one under 2.5", "methods_and_checks": ["DFT, in supercells of 120 to 224 sites, with the screened hybrid HSE06, r²SCAN with 1/ε∞ of exact exchange (DD-r²SCAN), the middle-range hybrid HISS and plain r²SCAN. Each has its own band edges and its own curves, along the line between the two charges' minima. A small v is a vacancy. These missed their lab check: half of 16 in HSE06 were 0.12 to 2.3 eV where the measured activation energy is under 0.09, so a high one doesn't show that the real capture is slow."], "members": [{"member": "(0/-1)", "note": "Its own record has further notes. HSE06's is 0.7 to over 2.5, by where the extension begins. HISS's rests on an extended curve. In HSE06 the range of the electron's barrier includes an extension from a point at which two orbitals seem to mix, which tends to be too high."}, {"member": "(-1/-2)", "HSE06": 0.02, "DD-r²SCAN": 0.05, "HISS": 0.02, "r²SCAN": 0.01}]}, {"quantity": "the classical barrier to capturing a hole, in eV, where the level is in the gap and the curves give one under 2.5", "methods_and_checks": ["DFT, in supercells of 120 to 224 sites, with the screened hybrid HSE06, r²SCAN with 1/ε∞ of exact exchange (DD-r²SCAN), the middle-range hybrid HISS and plain r²SCAN. Each has its own band edges and its own curves, along the line between the two charges' minima. A small v is a vacancy. These missed their lab check: half of 16 in HSE06 were 0.12 to 2.3 eV where the measured activation energy is under 0.09, so a high one doesn't show that the real capture is slow."], "members": [{"member": "(0/-1)", "note": "Its own record has further notes. HSE06's, DD-r²SCAN's, HISS's and r²SCAN's rest on an extended curve.", "HSE06": 0.01, "DD-r²SCAN": 0.05, "HISS": 0.02, "r²SCAN": 0.0}, {"member": "(-1/-2)", "note": "HSE06's, DD-r²SCAN's, HISS's and r²SCAN's rest on an extended curve."}]}]}